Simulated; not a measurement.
{"formula": "CsKPbO3", "space_group": "Cmcm", "property": "spin–orbit splittings at the band edges", "method": {"name": "r²SCAN with spin–orbit coupling", "program": "dft", "known_error": "In our tests on 11 semiconductors with no atom heavier than tellurium, r²SCAN's split-off energies were typically 5% under the measured ones (in Carrier and Wei, arXiv:cond-mat/0403409), while its gaps are usually too narrow, and its spin splittings have had only one test against measurement (Sakano et al., arXiv:1205.3005)."}, "notes": ["The bands, and so the gap, were made self-consistent with spin–orbit coupling, with no atom moved.", "The crystal has an inversion, which with time reversal keeps every level twofold, so no band's spins are split.", "Coordinates of k are in the reciprocal axes of the conventional cell.", "The remaining notes are on the crystal's structure and ground state.", "The gap in r²SCAN is typically 20 to 30% too narrow, by our tests."], "caution": "The crystal's structure or ground state is in some doubt; see the notes after the results.", "values": {"r²SCAN_gap_without_the_coupling_eV": 1.8, "r²SCAN_gap_with_the_coupling_eV": 1.82, "valence_top_at": "near k = (0, 0.5, 0)", "conduction_bottom_at": "Γ", "valence_spin_splitting_meV": 0, "valence_spin_splitting_coefficient_α_eV_Å": 0, "conduction_spin_splitting_meV": 0, "conduction_spin_splitting_coefficient_α_eV_Å": 0}, "structure": {"cell": {"a": 6.565, "b": 12.663, "c": 6.135}, "sites": [["Cs", "4c", 0, 0.2559, 0.25], ["K", "4c", 0, 0.583, 0.25], ["Pb", "4c", 0, 0.9463, 0.25], ["O", "4c", 0, 0.785, 0.25], ["O", "8e", 0.2128, 0, 0]], "relaxed_in": "r²SCAN", "starting_structure": "a calculated one, made by putting other elements into a structure from the Materials Project or the Crystallography Open Database and relaxing it with the learned potential PET-OMat"}, "ground_state": {"method": "r²SCAN", "program": "dft", "energy_above_hull_meV_per_atom": 12, "magnetic_order": "none"}, "notes_on_the_results": {"notes": ["Without the coupling, neither edge is a threefold level that lies clear of the other bands, so no split-off energy is given.", "The remaining notes are on the crystal's structure and ground state.", "The crystal lies 12 meV per atom above another structure of this formula, one built by analogy with a form of CsKSnO₃, in space group C2/c."]}, "run_times": {"this_property": ["r²SCAN+SOC single point with band energies (12 atoms, 36 k-points, with a search for the band edges over many further k-points): 21 s on 16 vCPUs (Intel Xeon)."]}}